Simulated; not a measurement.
{"formula": "Nb3V3Ir2", "space_group": "Pmm2", "property": "Mössbauer parameters", "of": {"nucleus": "193Ir"}, "method": {"name": "r²SCAN", "program": "dft", "known_error": "These runs use's own PAW data, which differ from the ground state's."}, "notes": ["Spin–orbit coupling is left out, which can move the gradients at and beside Ir. In our tests it moved some heavy elements' by next to nothing, and Bi's in Bi₂Se₃ by over half."], "values": {"sites": {"Ir1": {"isomer_shift_mm_per_s": 1.96, "quadrupole_splitting_mm_per_s": 0.28, "Vzz_1e21_V_per_m2": 1.82, "asymmetry": 0.29, "Vzz_axis": "along c"}, "Ir2": {"isomer_shift_mm_per_s": 1.98, "quadrupole_splitting_mm_per_s": -0.64, "Vzz_1e21_V_per_m2": -4.15, "asymmetry": 0.17, "Vzz_axis": "along c"}}, "mean_isomer_shift_mm_per_s": 1.97}, "structure": {"cell": {"a": 4.948, "b": 5.013, "c": 4.953}, "sites": [["Nb", "1a", 0, 0, 0], ["Nb", "2h", 0.5, 0.2514, 0.2605], ["V", "1a", 0, 0, 0.5054], ["V", "2f", 0.2481, 0.5, 0.7543], ["Ir", "1b", 0, 0.5, 0.2609], ["Ir", "1c", 0.5, 0, 0.7539]], "relaxed_in": "r²SCAN", "starting_structure": "a calculated one from the Open Quantum Materials Database"}, "ground_state": {"method": "r²SCAN", "program": "dft", "energy_above_hull_meV_per_atom": 76, "magnetic_order": "none"}, "notes_on_the_results": {"notes": ["The parameters are for atoms at rest. Velocities are for the γ ray of 73 keV. The splitting has the sign of eQVzz, for the ground level's tabulated quadrupole moment Q of +751 mb (Stone, IAEA, INDC(NDS)-0833, 2021). A site's number counts its element's sites in the structure's order.", "By Löwdin's projections in the DFT code, Ir1's d orbitals hold 7.83 electrons, and dxy + dx²−y² − (dxz + dyz)/2 − dz² is +0.01, with z along the axis of Vzz; Ir2's d orbitals hold 7.83 electrons, and dxy + dx²−y² − (dxz + dyz)/2 − dz² is −0.02, with z along the axis of Vzz. These counts move charge from anions to cations, so they compare only between sites with like neighbours, and to about 0.03 electron. A positive imbalance makes Vzz more positive, but uneven p orbitals, which aren't counted, often outweigh it.", "The isomer shift is against Ir metal, from the density at the nucleus by a straight line that is fitted to the measured shifts of 7 sites. So few sites make the known error itself unsure, and five of them are complex ions, which we calculated in salts of our own choice.", "The remaining notes are on the crystal's structure and ground state.", "Another structure of this formula, one from the Materials Project in space group R32, lies 27 meV per atom below the crystal."]}, "run_times": {"this_property": ["r²SCAN single point with electric field gradients (8 atoms, 3,168 k-points): 3.7 min on 4 vCPUs (Intel Xeon).", "r²SCAN single point with electric field gradients on a coarser k-mesh as a check (8 atoms, 1,458 k-points): 2.0 min on 4 vCPUs (Intel Xeon).", "r²SCAN single point (8 atoms, 686 k-points): 62 s on 4 vCPUs (Intel Xeon).", "Together these used 27 vCPU-minutes."]}}